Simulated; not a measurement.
{"material": "amorphous Al₂O₃", "defect": "interstitial N", "method": "These results are calculated by density functional theory, in the hybrid HSE06 unless a key names another functional. The film is modelled by 6 periodic cells, with no surface, which were chosen from 8 for a low energy and a wide gap. First the learned potential PET-MAD-S 1.6 quenched them from the melt at about 60 K/ps, with springs to keep hot anions from pairing. r²SCAN then aged each by keeping whichever of over 100 local disturbances lowered it, and r²SCAN+rVV10 relaxed it to zero stress. Plain r²SCAN then relaxed its atoms once more. Each site is a random hollow of a cell. The film only relaxes about the defect, and isn't melted or annealed with it, so an impurity that was there during growth may be bonded otherwise. The search can move the defect by a bond or more, and to another place at each charge. Our plane-wave PAW DFT code relaxed each charge at fixed volume and spin, first in r²SCAN (500 eV) from distorted starts and from the neighbouring charges' structures, and then in HSE06 (450 eV) from the best of those, at the k-point (¼, ¼, ¼), with Γ too for the band edges. Spin–orbit coupling and zero-point motion are left out. Charged cells have Kumagai and Oba's correction, and vertical levels that of Gake et al., both in our own code, with the film's dielectric constants from perturbation theory in r²SCAN, at Γ in one to three of its cells.", "known_error": "In our tests, mostly on vacancies, H and main-group guests in oxides and nitrides, a site's thermodynamic level in HSE06 moved by 0.05 eV in VASP at the same structures (root mean square), by 0.2 in a cell four times as large, and by 0.2 with 60% more starts, which moved a mean of six sites by 0.1. Most hardly moved, and a few by 1 eV or more. Those starts moved HSE06's vertical levels by 0.4 eV, and formation energies in both HSE06 and r²SCAN by 0.2, apart from two sites in Si₃N₄. Where we compared them, HSE06's gaps of such cells lay from about 1.5 eV under measured ones (SiO₂ and AlN) to about 1 over (Nb₂O₅), so whether a level near an edge is in a real film's gap isn't settled.", "check_against_measurements": "In HSE06, eleven vertical levels in amorphous oxides were 0.9 eV from measured absorption, photoemission and detrapping energies (root mean square), which misses our bar of 0.6, though an absorption also has the attraction that these leave out. The error in a change was 1.2 eV, against 2.1 for predicting none. HSE06's thermodynamic levels in two silicate glasses failed against redox potentials in melts: under 80% of pairs were in order, and changes were worse than predicting none. A melt compensates each charge and these cells don't, and the errors follow the defect's charge, by about 1 eV for each unit.", "definitions": "A level is the Fermi level at which two relaxed charges are equal in energy, whatever barrier lies between them. A vertical level keeps the atoms of its first charge, and has no attraction between electron and hole. Each method's edges are its own highest filled and lowest empty levels of the same cell with nothing added. They can be tail states, and they and the film's own traps can lie on the miscoordinated atoms that a fast quench leaves. U is the level at which a charge gains an electron less that at which it loses one. It is given only at sites where every carrier is on or beside the defect, so its mean needn't be the difference of the mean levels. A carrier counts as spread if under about half of it lies in a sphere of 15 atoms' volume. So small a cell can't hold a shallow, hydrogen-like state. A state with no unpaired electron is spin-restricted. Each method has its own state of each charge, which is the lowest that it found, except that one with a spread carrier has to be 0.7 eV lower to count, and one with a carrier trapped elsewhere 0.5 eV. Charges that weren't tried can be lower, as the film itself can trap further carriers. A bond is any contact within 0.45 Å of the covalent radii's sum that no third atom bridges at over 80°. Formation energies have the Fermi level at the method's own valence edge, and exchange atoms with N₂ molecules. They leave out what the glass itself gained, where undoing the defect shows a gain. An atom's spin or share is that in its Voronoi cell.", "charges_tried": ["+1", "0", "−1", "−2", "−3"], "site": "3 of 6", "place_angstrom": [1.25, 6.95, 7.39], "the_host_cells_atoms_by_number_of_bonds_in_r2scan": {"Al": {"4": 24, "5": 19, "6": 1}, "O": {"2": 4, "3": 59, "4": 3}}, "structure_before_relaxing_made_from_the_r2scan_host": {"lattice_angstrom": [[10.36, -0.039, 0.271], [-0.034, 10.699, -0.003], [0.277, 0.0, 10.578]], "positions_angstrom": {"Al1": [6.64, 3.49, 2.89], "Al2": [4.87, 0.6, 7.61], "Al3": [2.27, 4.06, 1.76], "Al4": [3.29, 3.56, 9.6], "Al5": [0.26, 8.84, 6.88], "Al6": [3.86, 2.22, 3.16], "Al7": [3.17, 7.87, 3.93], "Al8": [5.97, -0.2, 2.23], "Al9": [10.06, 8.43, 10.14], "Al10": [8.07, 2.17, 9.55], "Al11": [4.71, -0.04, 4.65], "Al12": [8.14, 10.13, 8.16], "Al13": [0.46, 6.26, 5.13], "Al14": [3.46, 5.35, 4.43], "Al15": [5.37, 5.02, 0.51], "Al16": [1.55, 4.8, 7.58], "Al17": [7.13, 4.72, 5.48], "Al18": [10.1, 0.79, 10.67], "Al19": [1.89, 7.46, 0.78], "Al20": [8.29, 7.27, 4.02], "Al21": [7.85, 9.95, 4.78], "Al22": [5.95, 6.98, 3.01], "Al23": [2.87, 0.37, 9.79], "Al24": [0.23, 5.87, 2.11], "Al25": [1.54, 1.74, 7.71], "Al26": [4.91, 2.13, 0.48], "Al27": [2.73, 7.64, 8.69], "Al28": [7.89, 6.03, 0.9], "Al29": [6.01, 8.45, 6.64], "Al30": [8.56, 1.35, 2.71], "Al31": [9.77, 3.57, 4.16], "Al32": [2.48, 9.98, 6.29], "Al33": [5.62, 10.11, 9.77], "Al34": [0.95, 1.42, 2.79], "Al35": [4.57, 7.96, 0.97], "Al36": [2.71, 10.08, 2.18], "Al37": [9.54, 3.67, 7.27], "Al38": [4.51, 5.61, 7.4], "Al39": [10.14, 9.27, 2.44], "Al40": [4.81, 3.06, 5.75], "Al41": [7.15, 7.49, 9.43], "Al42": [9.93, 0.85, 5.75], "Al43": [10.46, 4.06, 10.46], "Al44": [6.22, 3.58, 8.28], "O45": [9.73, 6.1, 3.99], "O46": [8.01, 3.18, 8.09], "O47": [0.76, 10.31, 5.93], "O48": [9.71, 9.16, 8.56], "O49": [5.12, 10.07, 6.33], "O50": [7.03, 6.0, 4.34], "O51": [5.39, 2.39, 2.24], "O52": [5.5, 8.72, 2.36], "O53": [8.98, 8.91, 3.73], "O54": [2.1, 6.56, 4.51], "O55": [1.24, 0.91, 9.28], "O56": [1.8, 3.81, 10.6], "O57": [6.08, 3.57, 4.6], "O58": [1.96, 5.85, 1.54], "O59": [8.75, 4.0, 5.64], "O60": [3.99, 3.88, 0.65], "O61": [2.33, 10.07, 0.54], "O62": [8.89, 0.64, 4.27], "O63": [9.52, 5.29, 1.0], "O64": [4.83, 7.33, 7.3], "O65": [8.72, 0.54, 9.47], "O66": [9.81, 9.76, 0.74], "O67": [3.24, 9.4, 4.8], "O68": [7.5, 0.5, 1.72], "O69": [6.82, 5.84, 10.0], "O70": [4.52, 6.76, 4.11], "O71": [0.61, 4.18, 2.72], "O72": [6.48, 0.24, 8.48], "O73": [6.27, 4.9, 6.99], "O74": [6.35, -0.06, 4.04], "O75": [3.4, 4.04, 3.31], "O76": [10.36, 2.04, 7.15], "O77": [5.26, 6.37, 12.15], "O78": [8.5, 10.51, 6.46], "O79": [2.94, 0.8, 7.09], "O80": [3.82, 1.87, 9.85], "O81": [7.62, 7.09, 2.31], "O82": [2.41, 2.12, 2.14], "O83": [4.13, 1.72, 4.85], "O84": [1.13, 10.33, 2.92], "O85": [2.72, 6.01, 7.96], "O86": [10.08, 7.45, 6.29], "O87": [6.79, 4.61, 1.56], "O88": [3.88, 4.59, 5.97], "O89": [6.04, 8.53, 10.32], "O90": [5.19, 0.34, 0.63], "O91": [4.09, 0.24, 2.92], "O92": [7.08, 8.35, 5.21], "O93": [0.41, 2.14, 4.32], "O94": [2.04, 8.68, 7.39], "O95": [2.98, 8.29, 2.2], "O96": [10.09, 1.34, 1.84], "O97": [8.33, 3.04, 3.17], "O98": [6.45, 2.78, 9.97], "O99": [4.09, 10.17, 8.88], "O100": [7.21, 8.49, 7.98], "O101": [10.36, 4.52, 8.72], "O102": [8.67, 7.4, 10.3], "O103": [3.35, 7.56, -0.3], "O104": [0.7, 4.76, 6.04], "O105": [5.34, 2.32, 7.24], "O106": [2.33, 3.29, 8.04], "O107": [1.25, 7.65, 9.76], "O108": [4.68, 4.48, 8.83], "O109": [9.48, 2.62, 10.47], "O110": [10.73, 7.66, 2.03], "N111": [1.25, 6.95, 7.39]}}, "gap_in_hse06_ev": 5.53, "gap_in_r2scan_ev": 4.41, "levels": [{"charges": "+1/0", "above_valence_edge_in_hse06_ev": 1.84, "below_conduction_edge_in_hse06_ev": 3.69, "above_valence_edge_in_r2scan_ev": 0.75}, {"charges": "0/−1", "above_valence_edge_in_hse06_ev": 2.64, "below_conduction_edge_in_hse06_ev": 2.88, "above_valence_edge_in_r2scan_ev": 1.83}, {"charges": "−1/−2", "above_valence_edge_in_hse06_ev": 3.63, "below_conduction_edge_in_hse06_ev": 1.89, "above_valence_edge_in_r2scan_ev": 2.47}, {"charges": "−2/−3", "above_valence_edge_in_hse06_ev": 2.9, "below_conduction_edge_in_hse06_ev": 2.62, "above_valence_edge_in_r2scan_ev": 2.02}, {"charges": "−1/−3", "above_valence_edge_in_hse06_ev": 3.27, "below_conduction_edge_in_hse06_ev": 2.26, "above_valence_edge_in_r2scan_ev": 2.25}], "vertical_levels": [{"from_charge": "+1", "to_charge": "0", "above_valence_edge_in_hse06_ev": 4.0, "below_conduction_edge_in_hse06_ev": 1.53}, {"from_charge": "0", "to_charge": "−1", "above_valence_edge_in_hse06_ev": 4.53, "below_conduction_edge_in_hse06_ev": 1.0}, {"from_charge": "−1", "to_charge": "0", "above_valence_edge_in_hse06_ev": 0.24, "below_conduction_edge_in_hse06_ev": 5.29}, {"from_charge": "−2", "to_charge": "−1", "above_valence_edge_in_hse06_ev": 0.75, "below_conduction_edge_in_hse06_ev": 4.77}, {"from_charge": "−2", "to_charge": "−3", "above_valence_edge_in_hse06_ev": 5.09, "below_conduction_edge_in_hse06_ev": 0.43}, {"from_charge": "−3", "to_charge": "−2", "above_valence_edge_in_hse06_ev": 1.28, "below_conduction_edge_in_hse06_ev": 4.25}], "u_by_charge_in_hse06_ev": {"0": 0.8, "−1": 0.99, "−2": -0.73}, "states_in_hse06": [{"charge": "+1", "unpaired_electrons": 0, "carriers": "on or beside the defect", "lowest_of_the_charges_tried_at_fermi_levels": "below 1.84 eV", "formation_energy_in_hse06_ev": 2.21, "formation_energy_in_r2scan_ev": 3.12, "correction_included_in_hse06_ev": 0.27, "bonds_of_the_added_N": "O at 1.21, Al at 1.97, Al at 2.06 Å", "new_bonds_between_anions": ["O86–N111 at 1.21 Å"], "other_minima": [{"uncorrected_energy_over_this_in_hse06_ev": 0.25, "unpaired_electrons": 2}, {"uncorrected_energy_over_this_in_hse06_ev": 0.42, "unpaired_electrons": 0}], "unpaired_electrons_tried_in_either_method": [0, 2], "starts": {"HSE06": 3, "r²SCAN": 22}, "largest_force_ev_per_angstrom": 0.027, "relaxed_positions_of_atoms_that_moved_over_0.15_angstrom": {"Al3": [2.48, 4.14, 1.68], "Al13": [0.5, 5.83, 4.87], "Al20": [8.18, 7.46, 3.97], "Al24": [0.12, 6.01, 2.23], "Al31": [9.65, 3.39, 4.26], "O45": [9.72, 6.64, 4.08], "O53": [8.86, 9.12, 3.62], "O62": [8.76, 0.83, 4.4], "O71": [0.42, 4.6, 3.39], "O86": [9.24, 6.61, 7.21], "O104": [0.71, 4.63, 6.14], "N111": [-0.22, 7.13, 6.3]}}, {"charge": "0", "unpaired_electrons": 1, "carriers": "on or beside the defect", "lowest_of_the_charges_tried_at_fermi_levels": "above 1.84 eV and below 2.64 eV", "formation_energy_in_hse06_ev": 4.05, "formation_energy_in_r2scan_ev": 3.87, "bonds_of_the_added_N": "O at 1.38, Al at 1.95, Al at 2.16 Å", "new_bonds_between_anions": ["O94–N111 at 1.38 Å"], "atoms_with_most_spin": [{"atom": "N111", "spin": 0.76}, {"atom": "O94", "spin": 0.15, "from_the_added_atom_angstrom": 1.4, "bonds": "N at 1.38, Al at 1.82, Al at 1.90 Å"}], "other_minima": [{"uncorrected_energy_over_this_in_hse06_ev": 1.14, "unpaired_electrons": 3}], "unpaired_electrons_tried_in_either_method": [1, 3], "starts": {"HSE06": 2, "r²SCAN": 28}, "largest_force_ev_per_angstrom": 0.031, "relaxed_positions_of_atoms_that_moved_over_0.15_angstrom": {"Al5": [-0.42, 8.94, 6.42], "Al13": [0.48, 6.37, 5.25], "Al15": [5.38, 5.09, 0.65], "Al20": [8.48, 7.21, 4.16], "Al22": [6.07, 7.12, 3.22], "Al27": [2.98, 7.54, 8.74], "Al31": [9.8, 3.77, 4.1], "Al32": [2.3, 9.96, 6.23], "O45": [9.85, 5.82, 3.97], "O47": [0.65, 10.32, 5.82], "O48": [9.65, 9.07, 8.44], "O62": [8.76, 0.71, 4.38], "O64": [4.76, 7.3, 7.44], "O71": [0.66, 4.05, 2.54], "O77": [5.35, 6.41, 12.34], "O78": [8.54, 10.2, 6.45], "O85": [2.78, 5.9, 8.1], "O86": [9.46, 7.45, 5.75], "O92": [6.84, 8.39, 5.11], "O94": [2.24, 8.46, 7.26], "O103": [3.47, 7.51, -0.21], "O107": [1.4, 7.74, 9.73], "N111": [1.15, 7.82, 6.71]}}, {"charge": "−1", "unpaired_electrons": 0, "carriers": "on or beside the defect", "lowest_of_the_charges_tried_at_fermi_levels": "above 2.64 eV and below 3.27 eV", "formation_energy_in_hse06_ev": 6.69, "formation_energy_in_r2scan_ev": 5.7, "correction_included_in_hse06_ev": 0.13, "bonds_of_the_added_N": "O at 1.47, Al at 1.79, Al at 1.85, Al at 1.96 Å", "new_bonds_between_anions": ["O104–N111 at 1.47 Å"], "other_minima": [{"uncorrected_energy_over_this_in_hse06_ev": 1.26, "unpaired_electrons": 2}], "unpaired_electrons_tried_in_either_method": [0, 2], "starts": {"HSE06": 2, "r²SCAN": 26}, "largest_force_ev_per_angstrom": 0.012, "relaxed_positions_of_atoms_that_moved_over_0.15_angstrom": {"Al14": [3.17, 5.3, 4.47], "Al16": [1.57, 4.81, 7.75], "Al31": [9.96, 3.63, 4.22], "O54": [2.05, 6.76, 4.57], "O71": [0.55, 4.08, 2.49], "O86": [9.96, 7.6, 6.12], "O104": [1.05, 4.5, 4.91], "N111": [0.6, 4.9, 6.25]}}, {"charge": "−2", "unpaired_electrons": 1, "carriers": "on or beside the defect", "formation_energy_in_hse06_ev": 10.32, "formation_energy_in_r2scan_ev": 8.17, "correction_included_in_hse06_ev": 0.58, "bonds_of_the_added_N": "Al at 1.93, Al at 1.97, Al at 2.02, Al at 2.08 Å", "atoms_with_most_spin": [{"atom": "N111", "spin": 0.74}, {"atom": "O94", "spin": 0.16, "from_the_added_atom_angstrom": 2.4, "bonds": "Al at 1.70, Al at 1.72 Å"}], "unpaired_electrons_tried_in_either_method": [1], "starts": {"HSE06": 2, "r²SCAN": 27}, "largest_force_ev_per_angstrom": 0.047, "relaxed_positions_of_atoms_that_moved_over_0.15_angstrom": {"Al5": [-0.31, 8.9, 6.31], "Al7": [2.82, 7.85, 4.25], "Al13": [0.46, 6.42, 5.17], "Al15": [5.33, 5.17, 0.73], "Al20": [8.38, 7.22, 4.2], "Al22": [5.95, 7.25, 3.32], "Al27": [2.73, 7.57, 8.86], "Al28": [7.87, 6.12, 1.02], "Al31": [9.77, 3.79, 4.1], "Al32": [2.26, 9.76, 6.32], "Al35": [4.58, 8.02, 1.11], "Al42": [9.98, 1.03, 5.69], "O45": [9.74, 5.79, 3.96], "O47": [0.65, 10.48, 5.98], "O48": [9.71, 8.95, 8.36], "O54": [1.99, 6.2, 4.19], "O62": [8.78, 0.76, 4.4], "O64": [4.94, 7.2, 7.28], "O69": [6.7, 5.92, 10.12], "O70": [4.39, 6.91, 4.32], "O71": [0.64, 4.05, 2.54], "O74": [6.31, 0.09, 4.06], "O77": [5.28, 6.48, 12.41], "O78": [8.54, 10.13, 6.4], "O81": [7.63, 7.13, 2.46], "O86": [9.31, 7.38, 5.81], "O92": [6.82, 8.38, 4.98], "O94": [2.43, 8.81, 7.74], "O95": [2.91, 8.28, 2.4], "O99": [4.19, 10.3, 8.96], "O103": [3.38, 7.55, -0.15], "O104": [0.58, 4.96, 6.2], "O108": [4.65, 4.36, 8.74], "N111": [1.35, 8.06, 5.7]}}, {"charge": "−3", "unpaired_electrons": 0, "lowest_of_the_charges_tried_at_fermi_levels": "above 3.27 eV", "formation_energy_in_hse06_ev": 13.23, "formation_energy_in_r2scan_ev": 10.19, "correction_included_in_hse06_ev": 1.31, "bonds_of_the_added_N": "Al at 1.85, Al at 1.93, Al at 1.95, Al at 2.03 Å", "unpaired_electrons_tried_in_either_method": [0], "starts": {"HSE06": 1, "r²SCAN": 9}, "largest_force_ev_per_angstrom": 0.02, "relaxed_positions_of_atoms_that_moved_over_0.15_angstrom": {"Al3": [2.35, 4.01, 1.64], "Al4": [3.2, 3.35, 9.43], "Al5": [-0.38, 8.69, 6.33], "Al7": [2.74, 7.93, 4.28], "Al9": [10.05, 8.29, 10.06], "Al10": [8.03, 1.97, 9.4], "Al12": [8.23, 9.98, 8.16], "Al13": [0.47, 6.48, 5.18], "Al19": [1.92, 7.47, 0.94], "Al20": [8.35, 7.2, 4.25], "Al22": [5.91, 7.21, 3.29], "Al23": [2.87, -0.02, 9.33], "Al24": [0.36, 5.78, 2.15], "Al25": [1.46, 1.52, 7.53], "Al27": [2.67, 7.56, 8.9], "Al28": [7.99, 6.08, 1.15], "Al31": [9.77, 3.8, 4.11], "Al32": [2.23, 9.65, 6.45], "Al33": [5.88, 10.16, 9.83], "Al34": [0.97, 1.56, 2.72], "Al42": [10.0, 1.04, 5.72], "O45": [9.73, 5.78, 3.95], "O47": [0.91, 10.84, 6.23], "O48": [9.7, 8.81, 8.39], "O49": [5.37, 10.17, 6.36], "O54": [1.96, 6.24, 4.17], "O61": [2.46, 10.03, 0.4], "O62": [8.79, 0.74, 4.42], "O65": [8.9, 0.38, 9.42], "O67": [3.33, 9.5, 5.0], "O68": [7.58, 0.39, 1.85], "O69": [6.45, 5.83, 9.82], "O70": [4.34, 6.93, 4.25], "O71": [0.68, 4.01, 2.56], "O72": [6.77, 0.39, 8.54], "O76": [10.22, 2.16, 7.13], "O77": [5.32, 6.44, 12.33], "O78": [8.72, 10.07, 6.41], "O79": [3.08, 0.66, 7.33], "O81": [7.65, 7.14, 2.49], "O86": [9.19, 7.21, 5.9], "O89": [6.12, 8.56, 10.45], "O92": [6.87, 8.38, 5.05], "O94": [2.34, 9.09, 8.16], "O95": [2.9, 8.34, 2.35], "O99": [4.48, 10.12, 8.89], "O102": [8.58, 7.27, 10.34], "O103": [3.38, 7.51, -0.16], "O104": [0.56, 4.96, 6.16], "O106": [2.19, 3.18, 7.9], "O107": [1.21, 7.46, 9.94], "O108": [4.52, 4.32, 8.65], "O110": [10.75, 7.6, 2.2], "N111": [1.26, 8.16, 5.65]}}]}